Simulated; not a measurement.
{"formula": "YCo3Si7", "space_group": "R-3c", "property": "optical response and colour of a metal", "method": {"name": "r²SCAN", "program": "dft", "known_error": "In our tests on 21 metals, its reflectance near 633 nm missed the measured one by 4 percentage points in the median, but by 19 to 28 in copper, TiN and AuAl₂, and in an earlier test by 38 in VN."}, "notes": ["The spectrum is that of independent particles, without local fields or spin–orbit coupling. The free electrons' damping isn't calculated, but taken as 0.1 eV. The transitions between bands are smeared by 0.1 eV, and their lifetimes, which would smooth peaks and dips, are left out.", "A reflectance is a flat surface's at normal incidence, and the colour is that of its mirror reflection in daylight. They and ε are means over polarisations. The film is free-standing and has that mean ε, and the sunlight is AM1.5G. The sphere is far smaller than the wavelength, and a value for a range is a mean over photon energy. The dip is the lowest clear local minimum from 390 to 750 nm, and its place is only rough.", "The lowest plasmon is taken as the first energy at which ε₁ rises through zero with an ε₂ under 2, or under 5 if that zero is sharp. The strongest peak of energy loss can lie far higher. Over 8 eV ε₁ often grazes zero, so the plasmon can be many eV wide, and another zero could have counted. Its energy hasn't been tested against measurement.", "The remaining notes are on the crystal's structure and ground state.", "r²SCAN puts the magnetic metals Cr, Fe and Co too low in energy beside many of their compounds, so one that has been made can seem unstable, most of all where that element is among its competing phases."], "structure": {"cell": {"a": 7.295, "c": 18.954}, "sites": [["Y", "6b", 0, 0, 0], ["Co", "18e", 0.3199, 0, 0.25], ["Si", "6a", 0, 0, 0.25], ["Si", "36f", 0.0116, 0.2083, 0.1372]], "relaxed_in": "r²SCAN", "starting_structure": "a guess, made by putting other elements into a known structure and scaling its cell"}, "values": {"unscreened_plasma_energy_of_free_electrons_eV": 2.0, "least_unscreened_plasma_energy_over_polarisations_eV": 1.41, "polarisation_of_plasmon_and_onset": "across c", "lowest_plasmon_eV": 19.46, "interband_onset_eV": null, "reflectance_percent": {"450 nm": 49, "550 nm": 51, "633 nm": 52, "650 nm": 52}, "permittivity_at_633_nm": {"ε1": 19, "ε2": 24}, "dip_in_reflectance": {"wavelength_nm": 420, "reflectance_percent": 49}, "interband_ε2": {"0.5 eV": 11, "0.75 eV": 15, "1 eV": 23, "1.25 eV": 24, "1.5 eV": 19, "2 eV": 24, "3 eV": 20, "5 eV": 17}, "colour_CIELAB": {"L*": 77, "a*": 0, "b*": 2, "C*": 2}, "sunlight_absorbed_by_an_opaque_piece_percent": 49, "daylight_through_a_10_nm_film_percent": 18, "width_of_hyperbolic_range_eV": 0.0, "absorption_of_a_small_sphere_in_water_um2_per_um3": {"400 to 700 nm": 7.7, "700 to 1350 nm": 2.8}, "mean_interband_ε2_from_800_to_2500_nm": 19}, "ground_state": {"method": "r²SCAN", "program": "dft", "energy_above_hull_meV_per_atom": 56, "magnetic_order": "none"}, "notes_on_the_results": {"notes": ["The free electrons' plasma energy is 2.00 eV (2.2 across c and 1.4 along c). The plasmon is given for light polarised across c, where the crystal conducts best. That polarisation's ε₁ first rises through zero at 0.34 eV, but with an ε₂ of 21 that is too damped to count as a plasmon. The lowest zero that is sharp, or has little loss, is the plasmon at 19.46 eV.", "Up to 8 eV, the mean ε₂ of the transitions between bands has local peaks of 24 at 1.2 eV, 24 at 2.0 eV and 23 at 3.6 eV. For light polarised across c, the ε₂ of the transitions between bands is already over 1 at 0.3 eV, the lowest energy that is looked at, so no onset is given. A clear window, in which it stays under 1 just above the plasmon, is looked for only where the plasmon lies under 5 eV.", "The absorption of a small sphere of it in water has no strong, clear peak between 0.5 and 5 eV, but rises to 32 μm² per μm³ by 5 eV. The sphere's plasmon needs ε₁ near −3.5 and a small ε₂.", "From 4.44 eV to 4.61 eV, ε₁ is negative for one polarisation and positive for another. But to count as hyperbolic it has to be larger in size than ε₂ in both, and no such range is 0.05 eV wide. Within that stretch it comes nearest at 4.51 eV, where ε is −0.96 + 22i across c and 0.80 + 19i along c."]}, "run_times": {"this_property": ["r²SCAN single point with independent-particle optics (22 atoms, 6×6×6 k-mesh, 222 bands, k·p interpolation between the k-points): 46 s on 16 vCPUs (AMD EPYC)."]}}